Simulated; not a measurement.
{"formula": "MgCl2·4H2O", "space_group": "Pbcn", "property": "spin–orbit splittings at the band edges", "method": {"name": "r²SCAN with spin–orbit coupling", "program": "dft", "known_error": "In our tests on 11 semiconductors with no atom heavier than tellurium, r²SCAN's split-off energies were typically 5% under the measured ones (in Carrier and Wei, arXiv:cond-mat/0403409), while its gaps are usually too narrow, and its spin splittings have had only one test against measurement (Sakano et al., arXiv:1205.3005)."}, "notes": ["The bands, and so the gap, were made self-consistent with spin–orbit coupling, with no atom moved.", "The crystal has an inversion, which with time reversal keeps every level twofold, so no band's spins are split.", "Coordinates of k are in the reciprocal axes of the conventional cell.", "The remaining notes are on the crystal's structure and ground state.", "In a crystal of molecules, the gap in r²SCAN+rVV10 was typically 35 to 45% narrower than by G₀W₀ in our tests."], "values": {"r²SCAN_gap_without_the_coupling_eV": 6.06, "r²SCAN_gap_with_the_coupling_eV": 6.06, "valence_top_at": "near k = (0, 0.17, 0)", "conduction_bottom_at": "Γ", "valence_spin_splitting_meV": 0, "valence_spin_splitting_coefficient_α_eV_Å": 0, "conduction_spin_splitting_meV": 0, "conduction_spin_splitting_coefficient_α_eV_Å": 0}, "structure": {"cell": {"a": 6.894, "b": 8.306, "c": 10.995}, "sites": [["Mg", "4c", 0, 0.1241, 0.25], ["O", "4c", 0, 0.3708, 0.25], ["O", "4c", 0, 0.8774, 0.25], ["O", "8d", 0.2136, 0.1244, 0.1217], ["H", "8d", 0.0712, 0.1938, 0.8046], ["H", "8d", 0.07, 0.4419, 0.3053], ["H", "8d", 0.2257, 0.2166, 0.0673], ["H", "8d", 0.2291, 0.0321, 0.0678], ["Cl", "8d", 0.235, 0.3762, 0.9104]], "relaxed_in": "r²SCAN+rVV10", "starting_structure": "a measured one from the Crystallography Open Database"}, "ground_state": {"method": "r²SCAN+rVV10", "program": "dft", "energy_above_hull_meV_per_atom": 0, "magnetic_order": "none"}, "notes_on_the_results": {"notes": ["Without the coupling, neither edge is a threefold level that lies clear of the other bands, so no split-off energy is given.", "The remaining notes are on the crystal's structure and ground state.", "Its volume ends 7% smaller than in the measured structure from which it began. The calculation leaves out thermal and zero-point expansion."]}, "run_times": {"this_property": ["r²SCAN single point, 2 runs (60 atoms): 8 s (24 k-points) and 12 s (72 k-points) on 16 vCPUs (AMD EPYC).", "r²SCAN single point with band energies, 3 runs (60 atoms, 24 k-points): from 8 s (bands at 5 k-points) to 21 s (bands at 54 k-points) on 16 vCPUs (AMD EPYC), summing to 37 s.", "r²SCAN+SOC single point with band energies (60 atoms, 24 k-points, with a search for the band edges over many further k-points): 30 s on 16 vCPUs (AMD EPYC).", "Together these used 23 vCPU-minutes."]}}